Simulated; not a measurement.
{"formula": "Cu3VTe2Se2", "space_group": "Cmm2", "property": "surface energy and band edges", "of": {"face": "(1 1 0)", "termination": "half a plane of Cu, with Te at 1.37 Å beneath it as cut"}, "method": {"name": "r²SCAN on a slab, with HSE06 for the band edges that are marked so", "program": "dft", "known_error": "In our tests on ten faces, ionisation energies were on average 0.4 eV off in HSE06 and 0.8 in r²SCAN, and up to 1.1 and 1.7 too low (MgO), and seven faces' affinities 0.3 and 0.4 eV off on average, and up to 0.9 and 1.2; the surface energy is untested."}, "notes": ["The band edges are the crystal's own, and leave out the face's states in the gap.", "The cut leaves half of one plane on each side, and a face that ends in a whole plane can have very different values.", "The slab is bare and stoichiometric. A learned potential (PET-OMat) chose its cut and starting positions, from which r²SCAN relaxed it, with its middle held. A reconstruction may have been missed.", "The values leave out spin–orbit coupling.", "The remaining notes are on the crystal's structure and ground state.", "r²SCAN puts Cu's and Ag's filled d levels too high, so such a compound's gap is typically 0.6 to 1.1 eV too narrow, and can close."], "caution": "Some of these results are doubtful; see the notes after them.", "structure": {"cell": {"a": 8.005, "b": 8.27, "c": 5.734}, "sites": [["Cu", "2a", 0, 0, 0], ["Cu", "4c", 0.25, 0.25, 0.4843], ["V", "2a", 0, 0, 0.4897], ["Te", "4d", 0.2613, 0, 0.7469], ["Se", "4e", 0, 0.2317, 0.2541]], "relaxed_in": "r²SCAN", "starting_structure": "a calculated one from the Materials Project", "slab": {"atoms": 64, "thickness_A": 23.0, "surface_cell": {"a": 8.12, "b": 8.12, "gamma": 89.8}}}, "values": {"surface_energy_J_per_m2": 0.45, "ionisation_energy_eV": 4.32, "electron_affinity_eV": 3.62, "ionisation_energy_hse06_eV": 4.58, "electron_affinity_hse06_eV": 3.33, "gap_at_face_eV": 0.56, "empty_surface_states_below_conduction_bottom_eV": 0.13, "tensile_surface_stress_averaged_over_directions_N_per_m": 0.2, "outer_atoms_move_out_from_slab_middle_A": {"Cu": -0.36}}, "ground_state": {"method": "r²SCAN", "program": "dft", "energy_above_hull_meV_per_atom": 2, "magnetic_order": "none"}, "notes_on_the_results": {"notes": ["The cut breaks 3.0 Cu–Se (2.40 Å) and 3.0 Cu–Te (2.56 Å) bonds per nm², besides 3.0 Cu–V (2.88 Å) contacts, for the two new faces together.", "Another cut of this face, which the learned potential puts about as low or lower, wasn't calculated to the end or failed a check."]}, "run_times": {"this_property": ["The learned potential PET-OMat, first guess at the structure, which DFT may not use (8 atoms): 19 s on 4 vCPUs (Intel Xeon).", "The learned potential PET-OMat, screening and relaxations of candidate slabs, 4 runs (at most 128 atoms): from 40 s (1 face) to 3.2 min (12 faces) on 16 vCPUs (AMD EPYC), summing to 5.8 min.", "r²SCAN single point, 13 runs: from 14 s (48 atoms, 4 k-points, cell with vacuum) to 4.5 min (48 atoms, 49 k-points, cell with vacuum) on 16 vCPUs, summing to 23 min.", "r²SCAN single point, 10 runs: from 17 s (8 atoms, 150 k-points) to 4.0 min (8 atoms, 1,200 k-points) on 4 vCPUs, summing to 13 min.", "r²SCAN single point, 2 runs (cell with vacuum): 4 s (48 atoms, 16 k-points) and 5 s (32 atoms, 49 k-points) on one H100 GPU.", "r²SCAN relaxation in a fixed cell, 3 runs (cell with vacuum): from 2.5 min (32 atoms, 9 k-points, 5 steps) to 7.3 min (48 atoms, 9 k-points, 6 steps) on 4 vCPUs (Intel Xeon), summing to 13 min.", "r²SCAN relaxation in a fixed cell, 4 runs (cell with vacuum): from 32 s (24 atoms, 12 k-points, 5 steps) to 2.4 min (48 atoms, 25 k-points, 4 steps) on 16 vCPUs (Intel Xeon), summing to 5.9 min.", "r²SCAN single point with band energies, 3 runs (cell with vacuum): from 1.9 min (64 atoms, 16 k-points, bands at 13 k-points) to 5.5 min (48 atoms, 49 k-points, bands at 13 k-points) on 16 vCPUs, summing to 9.9 min.", "r²SCAN single point with band energies (8 atoms, 108 k-points, bands at 1 k-point): 18 s on 4 vCPUs (Intel Xeon).", "HSE06 single point with band energies (8 atoms, 108 k-points, bands at 7 k-points): 46 s on 16 vCPUs (AMD EPYC).", "HSE06 single point, 3 runs (cell with vacuum): from 83 s (48 atoms, 4 k-points) to 4.1 min (32 atoms, 9 k-points) on 16 vCPUs, summing to 7.2 min.", "Together these used 16 vCPU-hours and 9 s of an H100.", "These runs were for 6 cuts of its faces together."]}}